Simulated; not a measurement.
{"formula": "Ca3ScIn4", "space_group": "P4/mmm", "property": "orbital make-up of the electronic states", "method": {"name": "r²SCAN, with Löwdin's projections of the states", "program": "our DFT code", "known_error": "In our tests on 61 crystals, our DFT code and VASP agreed within 0.05 eV on a centre and 1 point on a share nine times in ten, but another choice of orbitals often changes a share by 10 to 60% of itself, and typically moves a centre by 0.1 eV, or by 0.3 for an early metal's d and 0.7 for a metal's p."}, "notes": ["Our DFT code projects the states on free atoms' orbitals, made orthogonal by Löwdin's method, and our own script averages over energy, so counts and shares are approximate.", "A shell's centre is the mean energy of the middle 80% of its filled states, over all its element's atoms, and its marks are the means around their 10% and 90% points. Its count includes its share of the bonds, so a formally empty shell has one too.", "Energies are from the Fermi level, and states are counted down to −17 eV. A shell may have gaps between its marks, so its centre is a mean and needn't be a level. Weight in a distant band can pull a mark far out, and the centre too.", "Densities of states are of both spins, and are converged to about 5%, except beside narrow peaks and in dips. Those at the Fermi level are averaged over about 0.1 eV, so beside a steep edge they take in its tail.", "The rest of the states lies in shells that aren't named, such as most elements' outer s, or in no orbital, as between the atoms. Most metals' empty p shells aren't projected on, so their neighbours' counts and shares take in part of that weight.", "The empty d shell of Ca is projected on for the shares, and not for the counts.", "The d shells of Ca and Sc are wide enough to take in part of the neighbours' states, so their weight in the filled states and at the Fermi level can be too high.", "These states are calculated without spin–orbit coupling, which would split In 5p."], "values": {"filled_shells": {"Sc 3d": {"electrons_per_atom": 1.8, "centre_eV": -1.6, "lower_mark_eV": -5.1, "upper_mark_eV": -0.2}, "In 5s": {"electrons_per_atom": 1.5, "centre_eV": -5.45, "lower_mark_eV": -7.1, "upper_mark_eV": -2.4}, "In 5p": {"electrons_per_atom": 2.7, "centre_eV": -1.85, "lower_mark_eV": -4.9, "upper_mark_eV": -0.5}}, "states_at_the_fermi_level_per_eV_per_atom": 0.44, "mean_states_per_eV_per_atom_in_ranges_from_the_fermi_level": {"−1.5 to 0 eV": 0.55, "−0.3 to 0 eV": 0.49, "0 to 0.3 eV": 0.41, "0 to 1.5 eV": 0.7}, "shares_at_the_fermi_level_percent": {"In 5p": 42, "Sc 3d": 27, "Ca 3d": 24, "In 5s": 4, "the rest": 4}, "states_at_the_fermi_level_per_eV_per_atom_of_its_element": {"Ca 3d": 0.28, "Sc 3d": 0.93, "In 5s": 0.035, "In 5p": 0.37}}, "structure": {"cell": {"a": 3.706, "c": 15.516}, "sites": [["Ca", "1a", 0, 0, 0], ["Ca", "2g", 0, 0, 0.2617], ["Sc", "1b", 0, 0, 0.5], ["In", "2h", 0.5, 0.5, 0.1321], ["In", "2h", 0.5, 0.5, 0.3936]], "relaxed_in": "r²SCAN", "starting_structure": "a calculated one from the Alexandria database"}, "ground_state": {"method": "r²SCAN", "program": "our DFT code", "energy_above_hull_meV_per_atom": 20, "magnetic_order": "none"}, "notes_on_the_results": {"notes": ["Within 1.5 eV of the Fermi level the density of states, per eV and atom and averaged over about 0.1 eV, is highest (0.95) at +0.80 eV. Within 1.5 eV of the Fermi level it is lowest (0.41) at +0.15 eV."]}, "run_times": {"this_property": ["Our DFT code, r²SCAN single point with density of states, 2 runs (8 atoms, 300 k-points, 1,620-point k-mesh for the density of states): 16 to 33 s each on 16 vCPUs.", "Of these, the runs added for the analysis of the shells (methods run: r²SCAN) used 8.8 vCPU-minutes.", "Of these, the runs added for the analysis of the Fermi level (methods run: r²SCAN) used 4.3 vCPU-minutes.", "A calculation may also rest on runs that weren't added for it."]}}